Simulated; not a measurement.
{"material": "amorphous SiO₂/largely crystalline HfO₂ with an oxide layer of 75% Sr and 25% Te", "family": "dipole layers between amorphous silica and largely crystalline hafnia", "design": {"dopant": "Te", "codopant": "Sr", "share": 75}, "added_cations_1e14_per_cm2": {"Sr": 5.44, "Te": 1.81}, "method": "Learned potentials made this structure. NEP89 quenched the two films, and PET-MAD relaxed them, and then, with every mass set to 25 u, melted the middle of the stack at 5000 K, held it at 3200 K for 4.5 ps, cooled it to 1400 K in 9 ps and then to 100 K, and relaxed it. r²SCAN at 500 eV (PAW, Γ point, dipole correction) then relaxed it for up to 12 steps, towards 0.12 eV/Å. Atoms tagged 0 stayed where the potentials put them, and those tagged 2 moved as one body. The undoped stacks' and crystalline oxides' values were calculated beforehand in the DFT code, with the same PAW files. A threshold shift is the vacuum step of a blank, which is the same stack with a layer of HfO₂, less this stack's.", "check_against_measurements": "This method missed its check: for six elements, differences between mean shifts were 0.32 V off, where 0.25 was allowed and predicting no change gives 0.44. That supports a large change's direction, and not its size. The other quantities are unchecked. Measured with Sr alone, in other stacks: the most negative of five caps of unknown dose (Kirsch et al., Applied Physics Letters, 2008), whose shifts were 0.25 to 0.6 V in size (Sivasubramani et al., VLSI Symposium 2007). No measured shift was compared for Te.", "limits": "There is no silicon channel, gate metal or fixed charge, and the layer was put at the interface by hand. The potentials have no explicit long-range electrostatics. PET-MAD's energies favour large dipoles more than r²SCAN's do, so it probably exaggerates differences between layers. The slab's free faces can set its gap. The melt's height is fixed by an assumed volume for each oxide, which the added thickness mostly repeats.", "note": "This is one small glass. Its step scatters from glass to glass by 0.6 to 1.2 V, depending on the layer, so only the mean of many is a prediction. A state's shares are as the DFT code divides it among the atoms, and another division would give other shares.", "zero_of_the_shifts": "The blank only adds HfO₂ to HfO₂, which should shift nothing, yet its vacuum step lies 0.26 ± 0.05 V from that of the stack with no layer, for an unknown cause. So the zero of these shifts is unsure by about that much, and those from the blank were mostly more negative than the measured ones.", "threshold_shift_of_all_cells_V": {"mean": -1.175, "standard_error": 0.09, "cells": 128, "mean_from_the_stack_with_no_layer": -0.911}, "r2SCAN": {"vacuum_step_hafnia_less_silica_eV": 0.131, "slab_gap_eV": 3.304, "highest_filled_state_shares": {"O": 0.95, "Si": 0.0, "Hf": 0.04, "Te": 0.0, "Sr": 0.01}, "lowest_empty_state_shares": {"O": 0.42, "Si": 0.03, "Hf": 0.0, "Te": 0.53, "Sr": 0.01}, "threshold_shift_V": -1.426, "largest_force_left_eV_per_angstrom": 0.1, "dopants": {"Sr": {"effective_coordination_number": 4.96, "oxygen_bond_angstrom": 2.491, "share_of_its_oxygens_on_Si": 0.56, "share_of_its_oxygens_on_Hf": 0.44}, "Te": {"effective_coordination_number": 3.58, "oxygen_bond_angstrom": 1.947, "share_of_its_oxygens_on_Si": 0.62, "share_of_its_oxygens_on_Hf": 0.25}}, "Si_O_Si_bridges": 41, "oxygens_on_one_Si": 15, "O_O_bonds": 0}, "structure_from_the_learned_potentials": {"cell_angstrom": [10.5, 10.5, 29.0], "elements": "O O Si O O O O Si O O O Si O O O Si O Si Si O O O O O O O Si O Si Si O O O Si O O Si O Si O Si O O O O Si O O Si O Si O O O O Si O O Si O O Si Si O O Si Si O Si Si O O O O Hf O O O O O O O O O Hf Hf O Hf Hf O O Hf O Hf O O O Hf O Hf Hf O O O O O O Hf Hf O O O Hf Hf O O Hf O Hf O O Hf O O O Hf O O O O Hf Hf O Hf O O O Hf O O O O Hf Hf Te Sr Sr O Sr Te O O O O O O O O Sr Sr Sr O", "tags": "100010011000011001001011001001101010111110011001111100111000010011110011221211122212221211122112112121212221221112121211222212211112221121112121111111111111111111", "positions_angstrom": [[6.528, 9.5, 9.534], [10.329, 9.98, 5.247], [3.38, 1.358, 5.95], [6.757, 5.049, 8.144], [0.912, 9.696, 9.662], [6.169, 8.656, 5.447], [4.841, 9.188, 7.629], [0.438, 9.067, 11.102], [9.02, 6.122, 12.209], [3.032, 5.545, 5.022], [8.821, 7.913, 5.323], [7.364, 7.682, 5.99], [7.902, 3.769, 6.175], [7.792, 7.471, 10.212], [2.979, 2.186, 10.256], [0.332, 0.782, 6.065], [10.494, 8.426, 7.355], [4.039, 2.134, 9.046], [10.331, 9.633, 8.444], [9.469, 2.91, 8.171], [9.147, 5.479, 9.552], [4.723, 3.605, 8.771], [4.776, 6.081, 9.592], [4.872, 0.769, 9.471], [10.488, 4.592, 6.467], [1.016, 7.548, 5.056], [9.81, 4.03, 9.415], [3.54, 8.05, 5.684], [9.413, 3.357, 6.61], [4.264, 7.118, 10.708], [0.908, 7.007, 13.29], [0.295, 0.471, 7.669], [2.789, 6.897, 11.345], [10.304, 8.426, 5.725], [4.185, 8.661, 10.122], [1.853, 0.997, 5.63], [2.922, 3.282, 19.287], [1.65, 9.064, 12.13], [6.443, 10.48, 13.501], [9.923, 10.202, 11.697], [2.388, 7.622, 12.779], [9.912, 2.078, 5.743], [6.963, 6.157, 5.687], [6.491, 4.245, 10.699], [0.86, 4.433, 8.926], [3.625, 4.202, 5.788], [1.872, 6.428, 7.187], [9.23, 8.467, 13.486], [7.65, 8.535, 9.022], [10.336, 7.641, 10.664], [5.735, 4.729, 9.402], [6.412, 1.925, 19.92], [3.558, 1.579, 7.557], [3.666, 2.724, 5.098], [5.715, 1.191, 12.769], [5.002, 9.694, 9.161], [6.278, 8.987, 12.925], [4.324, 0.111, 5.483], [2.386, 6.914, 5.704], [5.187, 4.408, 6.155], [7.48, 7.823, 7.59], [9.06, 6.622, 10.672], [4.714, 9.126, 6.028], [2.556, 3.998, 7.011], [10.394, 8.392, 16.492], [9.467, 10.083, 13.301], [9.788, 6.947, 13.417], [3.229, 6.662, 13.941], [6.7, 4.818, 6.533], [1.29, 4.928, 7.423], [9.609, 6.015, 14.694], [8.87, 9.62, 9.014], [6.53, 5.745, 23.914], [1.28, 8.499, 22.153], [3.053, 8.558, 18.524], [1.272, 5.771, 21.962], [3.667, 8.83, 13.189], [1.645, 4.066, 18.612], [6.579, 9.912, 20.363], [4.784, 8.501, 22.141], [4.783, 0.526, 21.956], [6.531, 0.495, 23.909], [8.039, 0.391, 13.398], [3.028, 5.746, 23.908], [10.033, 9.619, 22.451], [8.279, 1.782, 23.546], [3.285, 4.52, 20.302], [8.279, 7.031, 23.543], [1.03, 0.625, 19.801], [2.629, 1.942, 20.173], [8.354, 2.18, 18.24], [4.78, 1.784, 23.54], [4.779, 3.25, 22.151], [4.646, 0.89, 19.9], [1.202, 9.584, 18.498], [10.03, 8.184, 23.978], [3.125, 9.902, 20.194], [8.24, 0.822, 19.834], [6.528, 8.186, 23.965], [4.911, 6.055, 19.8], [4.78, 7.036, 23.535], [8.058, 4.615, 18.207], [6.528, 2.936, 23.975], [6.586, 4.63, 20.323], [1.276, 3.247, 22.15], [10.027, 5.742, 23.914], [8.286, 8.496, 22.153], [9.845, 8.578, 18.316], [10.026, 4.366, 22.443], [10.027, 2.934, 23.971], [5.165, 4.938, 18.192], [10.0, 4.61, 20.19], [8.255, 5.96, 19.794], [3.027, 4.367, 22.443], [8.178, 3.536, 15.158], [3.034, 8.185, 23.965], [4.681, 0.606, 16.319], [10.034, 0.494, 23.922], [10.054, 3.263, 18.592], [10.17, 7.043, 19.671], [3.028, 2.935, 23.97], [3.033, 9.618, 22.44], [8.286, 0.52, 21.965], [4.781, 5.771, 21.958], [1.852, 6.963, 18.033], [1.278, 1.782, 23.542], [3.035, 0.494, 23.907], [6.003, 2.111, 16.795], [10.382, 0.35, 14.315], [5.152, 10.325, 18.297], [6.321, 3.327, 18.4], [6.53, 4.367, 22.445], [8.277, 3.243, 22.151], [1.277, 7.033, 23.542], [9.962, 1.928, 20.214], [6.596, 7.197, 20.213], [8.278, 5.77, 21.962], [1.414, 5.966, 19.74], [6.113, 10.367, 15.114], [3.367, 9.468, 16.726], [1.276, 0.524, 21.962], [4.202, 2.561, 18.558], [6.537, 9.619, 22.44], [6.565, 8.666, 18.786], [8.476, 5.112, 16.125], [1.308, 6.4, 15.845], [3.388, 0.814, 12.683], [9.71, 3.175, 10.746], [0.835, 1.698, 9.822], [5.056, 7.606, 13.72], [4.895, 7.643, 18.334], [3.325, 1.203, 15.085], [8.209, 9.976, 18.198], [0.697, 1.66, 18.011], [3.082, 7.069, 20.153], [5.287, 6.84, 11.988], [8.092, 7.391, 18.234], [9.869, 9.867, 20.258], [8.159, 1.18, 16.067], [1.316, 0.081, 16.164], [7.583, 3.008, 12.272], [10.184, 4.612, 16.834]]}, "structure_after_r2SCAN": {"cell_angstrom": [10.5, 10.5, 29.0], "elements": "O O Si O O O O Si O O O Si O O O Si O Si Si O O O O O O O Si O Si Si O O O Si O O Si O Si O Si O O O O Si O O Si O Si O O O O Si O O Si O O Si Si O O Si Si O Si Si O O O O Hf O O O O O O O O O Hf Hf O Hf Hf O O Hf O Hf O O O Hf O Hf Hf O O O O O O Hf Hf O O O Hf Hf O O Hf O Hf O O Hf O O O Hf O O O O Hf Hf O Hf O O O Hf O O O O Hf Hf Te Sr Sr O Sr Te O O O O O O O O Sr Sr Sr O", "tags": "100010011000011001001011001001101010111110011001111100111000010011110011221211122212221211122112112121212221221112121211222212211112221121112121111111111111111111", "positions_angstrom": [[6.539, 9.512, 9.507], [10.329, 9.98, 5.247], [3.38, 1.358, 5.95], [6.757, 5.049, 8.144], [0.983, 9.607, 9.589], [6.169, 8.656, 5.447], [4.841, 9.188, 7.629], [0.523, 8.965, 11.023], [9.09, 6.082, 12.216], [3.032, 5.545, 5.022], [8.821, 7.913, 5.323], [7.364, 7.682, 5.99], [7.902, 3.769, 6.175], [7.815, 7.464, 10.226], [2.966, 2.208, 10.249], [0.332, 0.782, 6.065], [10.494, 8.426, 7.355], [4.024, 2.141, 9.045], [10.331, 9.633, 8.444], [9.469, 2.91, 8.171], [9.13, 5.438, 9.55], [4.723, 3.605, 8.771], [4.868, 6.086, 9.621], [4.838, 0.762, 9.491], [10.488, 4.592, 6.467], [1.016, 7.548, 5.056], [9.848, 4.011, 9.408], [3.54, 8.05, 5.684], [9.413, 3.357, 6.61], [4.368, 7.126, 10.73], [1.04, 6.847, 13.266], [0.295, 0.471, 7.669], [2.921, 6.817, 11.373], [10.304, 8.426, 5.725], [4.202, 8.65, 10.112], [1.853, 0.997, 5.63], [3.473, 3.019, 19.095], [1.682, 8.912, 12.08], [6.679, 10.666, 13.527], [10.085, 10.177, 11.61], [2.481, 7.569, 12.781], [9.912, 2.078, 5.743], [6.963, 6.157, 5.687], [6.544, 4.223, 10.692], [0.876, 4.456, 8.923], [3.625, 4.202, 5.788], [1.872, 6.428, 7.187], [9.39, 8.422, 13.391], [7.661, 8.526, 9.033], [10.367, 7.568, 10.589], [5.768, 4.706, 9.418], [6.955, 1.729, 19.833], [3.558, 1.579, 7.557], [3.666, 2.724, 5.098], [6.042, 1.497, 12.921], [5.002, 9.692, 9.162], [6.129, 9.336, 12.784], [4.324, 0.111, 5.483], [2.386, 6.914, 5.704], [5.187, 4.408, 6.155], [7.48, 7.823, 7.59], [9.072, 6.581, 10.67], [4.714, 9.126, 6.028], [2.556, 3.998, 7.011], [10.938, 8.194, 16.345], [9.693, 10.033, 13.228], [9.924, 6.891, 13.41], [3.412, 6.707, 13.942], [6.7, 4.818, 6.533], [1.29, 4.928, 7.423], [9.7, 6.046, 14.74], [8.884, 9.614, 9.038], [7.107, 5.501, 23.779], [1.857, 8.255, 22.018], [3.556, 8.31, 18.381], [1.848, 5.527, 21.827], [3.63, 8.911, 13.219], [2.187, 3.817, 18.444], [7.137, 9.689, 20.226], [5.36, 8.257, 22.006], [5.359, 0.282, 21.821], [7.107, 0.251, 23.774], [8.295, 0.361, 13.32], [3.604, 5.502, 23.773], [10.609, 9.375, 22.316], [8.855, 1.538, 23.411], [3.862, 4.246, 20.124], [8.856, 6.787, 23.408], [1.601, 0.394, 19.67], [3.214, 1.709, 20.034], [8.905, 1.938, 18.14], [5.357, 1.54, 23.405], [5.355, 3.005, 22.016], [5.247, 0.618, 19.768], [1.738, 9.332, 18.384], [10.606, 7.94, 23.843], [3.731, 9.649, 20.027], [8.799, 0.586, 19.719], [7.104, 7.942, 23.83], [5.462, 5.86, 19.691], [5.356, 6.792, 23.4], [8.664, 4.371, 18.168], [7.104, 2.692, 23.84], [7.138, 4.432, 20.206], [1.852, 3.002, 22.015], [10.604, 5.498, 23.779], [8.862, 8.252, 22.018], [10.389, 8.352, 18.18], [10.602, 4.122, 22.308], [10.603, 2.69, 23.836], [5.688, 4.718, 18.102], [10.602, 4.384, 20.056], [8.829, 5.762, 19.679], [3.603, 4.123, 22.308], [8.72, 3.293, 14.732], [3.61, 7.941, 23.83], [5.12, 0.743, 16.387], [10.61, 0.249, 23.787], [10.605, 3.018, 18.482], [10.739, 6.813, 19.526], [3.604, 2.691, 23.835], [3.61, 9.374, 22.304], [8.862, 0.276, 21.83], [5.358, 5.527, 21.823], [2.397, 6.69, 17.867], [1.855, 1.538, 23.407], [3.611, 0.25, 23.772], [6.639, 2.165, 16.632], [10.666, 0.203, 14.258], [5.906, 10.211, 18.119], [6.919, 3.171, 18.368], [7.106, 4.123, 22.31], [8.853, 2.998, 22.016], [1.853, 6.789, 23.407], [10.536, 1.703, 20.088], [7.165, 6.991, 20.067], [8.854, 5.526, 21.826], [1.972, 5.706, 19.606], [6.49, 10.398, 15.124], [3.928, 9.474, 16.745], [1.852, 0.28, 21.826], [4.682, 2.228, 18.265], [7.113, 9.374, 22.305], [7.13, 8.453, 18.627], [8.832, 4.712, 15.937], [1.634, 6.11, 15.732], [3.767, 0.961, 12.669], [9.788, 3.184, 10.754], [0.814, 1.584, 10.035], [5.14, 7.847, 13.701], [5.432, 7.47, 18.236], [3.766, 1.189, 15.061], [8.792, 9.753, 18.066], [1.246, 1.408, 17.887], [3.608, 6.832, 20.027], [5.418, 7.019, 12.004], [8.651, 7.15, 18.078], [10.426, 9.643, 20.119], [8.657, 0.963, 15.98], [1.818, -0.143, 16.006], [7.801, 3.157, 12.35], [10.574, 4.237, 16.536]]}, "run_times": ["melt and quench of 2 cells with the learned potential PET-MAD, 64 runs (162 atoms): 2,706 to 5,179 s each on 4 vCPUs (AMD EPYC, Intel Xeon).", "r²SCAN relaxation, 128 runs (162 atoms): 121 to 1,333 s each on 16 vCPUs (AMD EPYC, Intel Xeon).", "HSE06 single point, 4 runs (162 atoms): 609 to 1,243 s each on 16 vCPUs (AMD EPYC, Intel Xeon)."]}